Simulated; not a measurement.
{"formula": "Ca4Al", "space_group": "Ibam", "property": "magnetic moments under pressure", "method": {"name": "r²SCAN, from cells of slightly less and more volume with the shape and atoms relaxed, at 0 K", "program": "dft", "known_error": "In our tests of r²SCAN on three strongly magnetic metals, the net moment's fall with pressure was within 12% of the measured one in two of them, but three times too small in YFe₂, and in 29 crystals whose d ln m/d ln V was 1 or more, another meta-GGA found no magnetic order in half, and typically differed by a factor of two in the rest."}, "caution": "Some of these results are doubtful; see the notes after them.", "structure": {"cell": {"a": 7.523, "b": 15.422, "c": 6.477}, "sites": [["Ca", "8j", 0.1475, 0.1703, 0], ["Ca", "8j", 0.1736, 0.4191, 0], ["Al", "4a", 0, 0, 0.25]], "relaxed_in": "r²SCAN", "starting_structure": "a calculated one from the Alexandria database"}, "values": {"log_moment_slope_with_log_volume": -1.04, "hydrostatic_bulk_modulus_GPa": 19.2}, "ground_state": {"method": "r²SCAN", "program": "dft", "energy_above_hull_meV_per_atom": 72, "magnetic_order": "ferromagnetic", "kind_of_order_is_decided_in_this_method": false}, "notes_on_the_results": {"notes": ["With 2% less and more volume (steps of 0.02 in ln V), and the shape and atoms relaxed, in the same magnetic order, the pressure changes by +0.40 and −0.37 GPa, which is a bulk modulus of 19.2 GPa. Each 1% of volume changes a by 0.50%, b by 0.22% and c by 0.28%.", "The integral of the spin density's size, which is 0.12 μB per atom, changes by +2.09% when squeezed and by −2.06% when stretched, so d ln m/d ln V is −1.04. The net moment changes by +0.014 and −0.014 μB per formula unit.", "Its elastic constants didn't settle whether the structure is mechanically stable, and these results are for it with its symmetry kept.", "The remaining notes are on the crystal's structure and ground state.", "The magnetic order is undecided, since no order with opposed spins was tried. DFT often gives a metal weak moments that the real one lacks, so this one's may not be real."]}, "run_times": {"this_property": ["r²SCAN relaxation in a fixed cell, 8 runs (10 atoms, 240 k-points, spin-polarised): from 19 s (1 step) to 1.8 min (3 steps) on 16 vCPUs, summing to 7.5 min."]}}